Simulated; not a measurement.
{"formula": "Ir2Ga9", "space_group": "P2_1/c", "property": "Bader charges", "method": {"name": "r²SCAN, with Bader's analysis of the density", "program": "our DFT code", "known_error": "In our tests on over 100 crystals, our DFT code's and VASP's mean charges of an element differed by 0.01 e in the median, and by about 0.3 e at most, in perchlorates, where our DFT code's match a calculation with all the electrons."}, "notes": ["Sites are numbered by element in the order of the structure's list, and are given only where an element's atoms differ by 0.05 e or more.", "A Bader charge is not an oxidation state: in a salt it's usually smaller, and in an alloy it also counts how the atoms share the space.", "Our own script averages the atoms' charges, and gives any maximum of the density on a bond between two like atoms of a non-metal or metalloid to those atoms.", "Electrons between the atoms, as in an electride, count as an atom's unless the density has a maximum there.", "The values leave out spin–orbit coupling."], "structure": {"cell": {"a": 6.424, "b": 6.394, "c": 8.815, "beta": 93.1}, "sites": [["Ir", "4e", 0.2609, 0.1296, 0.8319], ["Ga", "2a", 0, 0, 0], ["Ga", "4e", 0.102, 0.7104, 0.2197], ["Ga", "4e", 0.2187, 0.1025, 0.5425], ["Ga", "4e", 0.39, 0.6939, 0.4976], ["Ga", "4e", 0.3953, 0.0037, 0.2724]], "relaxed_in": "r²SCAN", "starting_structure": "a calculated one from the Materials Project"}, "values": {"mean_charges_e": {"Ir": -1.38, "Ga": 0.31}, "charges_of_unlike_sites_e": {"Ga1": 0.48, "Ga2": 0.31, "Ga3": 0.28, "Ga4": 0.24, "Ga5": 0.31}, "mean_basin_volumes_Å3": {"Ir": 21.3, "Ga": 15.3}}, "ground_state": {"method": "r²SCAN", "program": "our DFT code", "energy_above_hull_meV_per_atom": 1, "magnetic_order": "none"}, "run_times": {"this_property": ["Our DFT code, r²SCAN single point with Bader charges (22 atoms, 240 k-points): 53 s on 16 vCPUs (AMD EPYC)."]}}